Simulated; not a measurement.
{"material": "rock-salt MgO with 8 Be for Mg in 16 formula units, with its cations in a quasi-random order, stress-free", "wanted": "its energy against competing phases", "series": ["rock-salt MgO with n times 1 Be for Mg, with its cations in a quasi-random order, stress-free: the share changes", "rock-salt MgO with 8 M for Mg in 16 formula units, with its cations in a quasi-random order, stress-free: M changes", "rock-salt MO with 8 Be for M in 16 formula units, with its cations in a quasi-random order, stress-free: M changes"], "method": "Plane-wave PAW DFT in VASP 6.6.1 (a patched build, r10 and r13), at 0 K and without spin, in a neutral periodic cell, Mg₈Be₈O₁₆. It has a cutoff of 600 eV, mostly the GW potentials, a correction for Pulay stress, and 16 k-points, moved a quarter of a step off Γ. Its cations' order is the one in that cell whose pair correlations are nearest to a random alloy's. The learned potential PET-MAD searched for distortions from 198 shaken starts, and PBEsol relaxed its lowest 4 minima and went on from the lowest. As each Be can leave its site in many ways, the stress-free cell at first had three searches, of which a later one replaced the first only if PBEsol put it 3 meV per formula unit lower. As the cell repeats, its added Be atoms form an endless network of sites under 4 Å apart. Each functional relaxed the atoms and the lattice itself, and went on downhill wherever a vibration at Γ was unstable, alone or with a strain, whose stiffness was taken from the learned potential. So only distortions with this cell's period were tried. PBEsol then relaxed the cell again from the lowest minimum of at least eight more searches, each four times as long as the first and from another seed. The other functionals relaxed PBEsol's lowest too, and each kept its own lowest. Lower forms may remain. Each other phase has its own search and relaxations, in a cell and on a k-mesh of its own. The wurtzite cell had no test of its vibrations in DFT. The wurtzite's search gave more than one form that PBEsol put within 20 meV per formula unit of its lowest, or within 5 meV for each 1% less volume, so r²SCAN+rVV10 and the LDA relaxed each of them. Since the functionals then had different forms of the wurtzite cell, r²SCAN+rVV10, PBEsol and the LDA each relaxed another functional's form too. That gave no minimum of this phase over 0.5 meV per formula unit below the one that each functional already had, which may be such a form itself. HSE06's energies are for the r²SCAN+rVV10 structures, as PBEsol's on a fine k-mesh plus the hybrid's change from it on a coarse one.", "definitions": "A formula unit is that of the undoped host, MgO, with its share of any added or missing atoms. Energies have no zero-point or thermal part, and no surfaces. A cell's framework is the bonds of the cations on Mg's sites, up to 1.3 times each one's mean length. The cell counts as its phase while it keeps most of the ideal framework's bonds, gains few others, and keeps roughly its shape, so it may be tilted, distorted, or rebuilt around a dopant. Coordinations are Hoppe's effective ones. Wurtzite includes its flattened form, in which each atom has five bonds. Other compounds of these elements, which weren't tried, may lie lower.", "known_errors": ["Against measurements, where the first method is judged by marks that were set beforehand.", "Whether (Be,Mg)O films grow as rock salt or as wurtzite, in r²SCAN+rVV10, PBEsol, the LDA and HSE06: it's right in 2, 2, 2 and 2 of 2 (mark 100%). That passes.", "No energy of splitting has a check against measurements.", "In four cases, finer k-meshes moved these energies by up to 1.5 meV per formula unit (6% of that difference), and HSE06's by up to 4 meV (1% of that one).", "A doped cell is one arrangement, and not an average over them. So the arrangement, and the cell's shape, can decide the sign of a change, and of a trend with the share.", "The learned potential slightly favours polar forms. Of the first 135 cells that were searched again from another seed, two ended lower, by 1 and 4 meV per formula unit. "], "doubts": ["Some of these results are doubtful; see the notes after them."], "a_formula_unit_could_split_into": {"rock-salt MgO": 0.5, "wurtzite BeO": 0.5}, "the wurtzite phase's energy over the rock-salt one's, in meV per formula unit": {"r²SCAN+rVV10": -53.2, "PBEsol": -55.5, "LDA": -53.0, "HSE06": -61.9, "methods_agree_on_the_sign": "yes"}, "its energy over the compounds into which it could split, in meV per formula unit": {"r²SCAN+rVV10": 374.8, "PBEsol": 355.4, "LDA": 382.8, "HSE06": 351.5, "methods_agree_on_the_sign": "yes"}, "changes": {"from": "rock-salt MgO, stress-free", "the wurtzite phase's energy over the rock-salt one's, in meV per formula unit": {"r²SCAN+rVV10": -208.5, "PBEsol": -188.3, "LDA": -215.3, "HSE06": -164.6, "methods_agree_on_the_sign": "yes"}}, "each_phase_in_r²SCAN+rVV10": {"rock-salt": {"space_group": "P1", "a_b_c_A": [4.29, 3.944, 4.246], "volume_per_formula_unit_A3": 17.91, "mean_bond_A_and_coordination": {"Be": [1.621, 3.5], "Mg": [2.044, 5.1]}, "framework's_bonds": {"ideal": 96, "lost": 23, "new": 0}, "largest_shift_from_an_ideal_site_A": 1.33, "HSE06_gap_eV": 6.22}, "wurtzite": {"space_group": "P1", "a_b_c_A": [3.087, 3.065, 4.581], "volume_per_formula_unit_A3": 18.35, "mean_bond_A_and_coordination": {"Mg": [1.959, 4.2], "Be": [1.653, 3.7]}, "framework's_bonds": {"ideal": 64, "lost": 2, "new": 3}, "largest_shift_from_an_ideal_site_A": 0.6, "HSE06_gap_eV": 6.38}, "rock-salt MgO": {"space_group": "Fm-3m", "a_b_c_A": [4.187, 4.187, 4.187], "volume_per_formula_unit_A3": 18.35, "mean_bond_A_and_coordination": {"Mg": [2.093, 6.0]}, "framework's_bonds": {"ideal": 48, "lost": 0, "new": 0}, "largest_shift_from_an_ideal_site_A": 0.0, "HSE06_gap_eV": 6.66}, "wurtzite BeO": {"space_group": "P6_3mc", "a_b_c_A": [2.691, 2.691, 4.37], "volume_per_formula_unit_A3": 13.7, "mean_bond_A_and_coordination": {"Be": [1.645, 4.0]}, "framework's_bonds": {"ideal": 16, "lost": 0, "new": 0}, "largest_shift_from_an_ideal_site_A": 0.03, "HSE06_gap_eV": 9.6}}, "notes_on_the_results": {"doubts": ["From some starts the learned potential relaxed the rock-salt cell into another structure, which it put about 102 meV per formula unit lower, so that cell is probably only metastable.", "The rock-salt cell is far from the ideal phase, since no element of its cations has a mean coordination of over 5.1.", "The wurtzite cell ends in another form in the LDA than in r²SCAN+rVV10 and PBEsol, so their values are for different structures, in which some distances differ by about 0.7 Å or more, even at one volume."]}, "run_times": ["a search with the learned potential PET-MAD, 5 runs (8 to 32 atoms): 26 to 412 s each on 16 vCPUs (AMD EPYC).", "a search with the learned potential PET-MAD, 25 runs (32 atoms): 139 to 512 s each on 32 vCPUs (AMD EPYC, Intel Xeon).", "PBEsol relaxation in VASP, 29 runs (32 atoms): 30 to 897 s each on 32 vCPUs (AMD EPYC, Intel Xeon).", "PBEsol forces on displaced atoms in VASP, 28 runs (32 atoms): 316 to 758 s each on 32 vCPUs (AMD EPYC, Intel Xeon).", "r²SCAN+rVV10 relaxation in VASP, 11 runs (32 atoms): 139 to 596 s each on 32 vCPUs (AMD EPYC, Intel Xeon).", "PBEsol permittivity and Born charges by perturbation theory in VASP, 4 runs (32 atoms): 217 to 384 s each on 32 vCPUs (AMD EPYC, Intel Xeon).", "r²SCAN+rVV10 forces on displaced atoms in VASP, 16 runs (32 atoms): 265 to 561 s each on 32 vCPUs (AMD EPYC, Intel Xeon).", "LDA relaxation in VASP, 11 runs (32 atoms): 38 to 186 s each on 32 vCPUs (AMD EPYC, Intel Xeon).", "LDA forces on displaced atoms in VASP, 6 runs (32 atoms): 179 to 379 s each on 32 vCPUs (AMD EPYC).", "r²SCAN+rVV10 relaxation under constant forces in VASP, 4 runs (32 atoms): 366 to 527 s each on 32 vCPUs (AMD EPYC, Intel Xeon).", "PBEsol relaxation under constant forces in VASP, 4 runs (32 atoms): 61 to 132 s each on 32 vCPUs (AMD EPYC, Intel Xeon).", "LDA permittivity and Born charges by perturbation theory in VASP, 2 runs (32 atoms): 242 to 350 s each on 32 vCPUs (AMD EPYC).", "LDA relaxation under constant forces in VASP, 4 runs (32 atoms): 50 to 116 s each on 32 vCPUs (AMD EPYC, Intel Xeon).", "r²SCAN+rVV10 levels on a fine mesh in VASP (32 atoms): 143 s on 32 vCPUs (AMD EPYC).", "PBEsol levels on a fine mesh in VASP, 3 runs (32 atoms): 66 to 125 s each on 32 vCPUs (AMD EPYC, Intel Xeon).", "LDA levels on a fine mesh in VASP (32 atoms): 65 s on 32 vCPUs (Intel Xeon).", "HSE06 single point in VASP, 4 runs (8 to 32 atoms): 30 to 638 s each on 32 vCPUs (AMD EPYC).", "dielectric-dependent hybrid single point in VASP (32 atoms): 346 s on 32 vCPUs (Intel Xeon).", "a relaxation with the learned potential PET-MAD (32 atoms): 39 s on 8 vCPUs (Intel Xeon).", "PBEsol relaxation in VASP, 4 runs (8 to 16 atoms): 9 to 29 s each on 16 vCPUs (AMD EPYC, Intel Xeon).", "PBEsol forces on displaced atoms in VASP (16 atoms): 86 s on 16 vCPUs (AMD EPYC).", "r²SCAN+rVV10 relaxation in VASP, 2 runs (8 to 16 atoms): 57 to 439 s each on 16 vCPUs (AMD EPYC, Intel Xeon).", "PBEsol permittivity and Born charges by perturbation theory in VASP (16 atoms): 111 s on 16 vCPUs (Intel Xeon).", "r²SCAN+rVV10 forces on displaced atoms in VASP (16 atoms): 383 s on 16 vCPUs (AMD EPYC).", "LDA relaxation in VASP, 2 runs (8 to 16 atoms): 5 to 36 s each on 16 vCPUs (Intel Xeon).", "LDA forces on displaced atoms in VASP (16 atoms): 42 s on 16 vCPUs (AMD EPYC).", "PBEsol levels on a fine mesh in VASP, 2 runs (8 to 16 atoms): 25 to 38 s each on 16 vCPUs (AMD EPYC, Intel Xeon)."]}